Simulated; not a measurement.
{"formula": "CaNi2Si", "space_group": "P6_3/mmc", "property": "surface energy and work function", "of": {"face": "(1 0 -1 1)", "termination": "half a plane of Si, with Ni at 0.41 Å beneath it as cut"}, "method": {"name": "r²SCAN on a slab", "program": "dft", "known_error": "In our r²SCAN tests, work functions were 0.2 eV too low on average and up to 0.7 (37 faces of 16 crystals), and five elements' mean surface energies within 21% of measurement; compounds' are untested."}, "notes": ["The slab has no spin, so any moment that Ni would take up at the face is left out.", "The surface stress is rough: in our test on one face of a metal, it went from 0.8 to 1.9 N/m with the mesh and the thickness.", "The cut leaves half of one plane on each side, and a face that ends in a whole plane can have very different values.", "The cut breaks 14.5 Ca–Ni (3.09 Å), 12.1 Ca–Si (3.36 Å), 12.1 Ni–Si (2.32 Å) and 7.3 Ni–Ni (2.41 Å) bonds per nm², for the two new faces together.", "The slab is bare and stoichiometric. A learned potential (PET-OMat) chose its cut and starting positions, from which r²SCAN relaxed it. A reconstruction may have been missed, and no other thickness was tried."], "values": {"surface_energy_J_per_m2": 1.68, "work_function_eV": 3.95, "tensile_surface_stress_averaged_over_directions_N_per_m": 0.8, "outer_atoms_move_out_from_slab_middle_A": {"Si": -0.14}}, "structure": {"cell": {"a": 3.958, "c": 9.859}, "sites": [["Ca", "2c", "1/3", "2/3", 0.25], ["Ni", "4f", "1/3", "2/3", 0.5385], ["Si", "2a", 0, 0, 0]], "relaxed_in": "r²SCAN", "starting_structure": "a measured one from the Crystallography Open Database", "slab": {"atoms": 64, "thickness_A": 13.0, "surface_cell": {"a": 3.96, "b": 20.88, "gamma": 90.0}}}, "ground_state": {"method": "r²SCAN", "program": "dft", "energy_above_hull_meV_per_atom": 0, "magnetic_order": "none"}, "notes_on_the_results": {"notes": ["Another cut of this face gives 1.69 J/m², as the mean of its two sides."]}, "run_times": {"this_property": ["The learned potential PET-OMat, first guess at the structure, which DFT may not use (8 atoms): 10 s on 4 vCPUs (AMD EPYC).", "The learned potential PET-OMat, screening and relaxations of candidate slabs, 3 runs (at most 112 atoms): from 38 s (1 face) to 3.4 min (14 faces) on 16 vCPUs, summing to 4.8 min.", "r²SCAN relaxation in a fixed cell, 7 runs (cell with vacuum): from 19 s (16 atoms, 100 k-points, 4 steps) to 2.6 min (32 atoms, 40 k-points, 4 steps) on 16 vCPUs (AMD EPYC), summing to 10 min.", "r²SCAN single point, 10 runs: from 18 s (16 atoms, 196 k-points, cell with vacuum) to 2.4 min (32 atoms, 84 k-points, cell with vacuum) on 16 vCPUs (AMD EPYC), summing to 12 min.", "r²SCAN single point, 3 runs (8 atoms): from 18 s (1,372 k-points) to 2.1 min (1,764 k-points) on 4 vCPUs (AMD EPYC), summing to 3.7 min.", "Together these used 7.4 vCPU-hours.", "These runs were for 7 cuts of its faces together."]}}